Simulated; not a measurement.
{"formula": "Cs3Y2I9", "space_group": "P6_3/mmc", "property": "electric field gradients and quadrupole couplings", "method": {"name": "r²SCAN+rVV10", "program": "dft", "known_error": "In our tests on 74 crystals, 83 quadrupole couplings of various elements lay typically 10% from the measured ones, and within 25% four times in five, though small ones can be far off."}, "notes": ["The gradients are for atoms at rest. Vzz is the tensor's principal value of largest size. A coupling is the size of eQVzz/h, for the isotope's tabulated quadrupole moment Q (Stone, IAEA, INDC(NDS)-0833, 2021). A site's number counts its element's sites in the structure's order.", "Spin–orbit coupling is left out, which can move the gradients at and beside I. In our tests it moved some heavy elements' by next to nothing, and Bi's in Bi₂Se₃ by over half.", "The remaining notes are on the crystal's structure and ground state.", "The gap of a halide in r²SCAN+rVV10 is typically 25 to 35% too narrow, by our tests.", "With spin–orbit coupling a gap in r²SCAN+rVV10 is usually too narrow, so it needn't be nearer the real one than the gap without."], "caution": "The crystal's structure or ground state is in some doubt; see the notes after the results.", "structure": {"cell": {"a": 8.358, "c": 21.084}, "sites": [["Cs", "2b", 0, 0, 0.25], ["Cs", "4f", "1/3", "2/3", 0.0711], ["Y", "4f", "1/3", "2/3", 0.6549], ["I", "6h", 0.5006, 0.0012, 0.25], ["I", "12k", 0.1614, 0.3228, 0.5831]], "relaxed_in": "r²SCAN+rVV10", "starting_structure": "a measured one from the Crystallography Open Database"}, "values": {"sites": {"Cs1": {"Vzz_1e21_V_per_m2": -1.29, "asymmetry": 0.0, "isotope": "133Cs", "quadrupole_coupling_size_MHz": 0.107, "highest_NQR_line_MHz": 0.023}, "Cs2": {"Vzz_1e21_V_per_m2": 2.06, "asymmetry": 0.0, "isotope": "133Cs", "quadrupole_coupling_size_MHz": 0.171, "highest_NQR_line_MHz": 0.037}, "Y": {"Vzz_1e21_V_per_m2": 0.93, "asymmetry": 0.0}, "I1": {"Vzz_1e21_V_per_m2": -13.8, "asymmetry": 0.66, "Vzz_axis": "at right angles to c", "isotope": "127I", "quadrupole_coupling_size_MHz": 229, "highest_NQR_line_MHz": 64.2}, "I2": {"Vzz_1e21_V_per_m2": 6.79, "asymmetry": 0.03, "Vzz_axis": "towards a neighbouring Y", "isotope": "127I", "quadrupole_coupling_size_MHz": 113, "highest_NQR_line_MHz": 33.9}}}, "ground_state": {"method": "r²SCAN+rVV10", "program": "dft", "energy_above_hull_meV_per_atom": 1, "magnetic_order": "none"}, "notes_on_the_results": {"notes": ["By Löwdin's projections, I1's p orbital along the axis of Vzz holds 1.84 electrons, and the two across it 1.76 each on average; I2's p orbital along the axis of Vzz holds 1.73 electrons, and the two across it 1.80 each on average. These counts move charge from anions to cations, so they compare only between sites with like neighbours, and to about 0.03 electron. In our tests an imbalance of under 0.2 electron followed the gradient poorly.", "The remaining notes are on the crystal's structure and ground state.", "The ground state's band edges weren't searched for again with spin–orbit coupling, so its gap with that may be too wide."]}, "run_times": {"this_property": ["r²SCAN+rVV10 single point with electric field gradients (28 atoms, 50 k-points): 26 s on 16 vCPUs (AMD EPYC).", "r²SCAN+rVV10 single point (28 atoms, 50 k-points): 32 s on 16 vCPUs (AMD EPYC).", "Together these used 15 vCPU-minutes."]}}